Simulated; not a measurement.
{"formula": "La8Bi3Sb3", "space_group": "C2", "property": "orbital make-up of the electronic states", "method": {"name": "r²SCAN+rVV10, with Löwdin's projections of the states", "program": "our DFT code", "known_error": "In our tests on 61 crystals, our DFT code and VASP agreed within 0.05 eV on a centre and 1 point on a share nine times in ten, but another choice of orbitals often changes a share by 10 to 60% of itself, and typically moves a centre by 0.1 eV, or by 0.3 for an early metal's d and 0.7 for a metal's p."}, "notes": ["Our DFT code projects the states on free atoms' orbitals, made orthogonal by Löwdin's method, and our own script averages over energy, so counts and shares are approximate.", "A shell's centre is the mean energy of the middle 80% of its filled states, over all its element's atoms, and its marks are the means around their 10% and 90% points. Its count includes its share of the bonds, so a formally empty shell has one too.", "Energies are from the Fermi level, and states are counted down to −12 eV, or −17 for La 5d, Bi 6s, Bi 6p, Sb 5s and Sb 5p. A shell may have gaps between its marks, so its centre is a mean and needn't be a level. Weight in a distant band can pull a mark far out, and the centre too.", "Densities of states are of both spins, and are converged to about 5%, except beside narrow peaks and in dips. Those at the Fermi level are averaged over about 0.1 eV, so beside a steep edge they take in its tail.", "The rest of the states lies in shells that aren't named, such as most elements' outer s, or in no orbital, as between the atoms. Most metals' empty p shells aren't projected on, so their neighbours' counts and shares take in part of that weight.", "The d shell of La is wide enough to take in part of the neighbours' states, so its weight in the filled states and at the Fermi level can be too high.", "The f shell of La is empty in the free atom, so its count is mixed in from other states, and its weight in the filled states and at the Fermi level depends much on the projection.", "These states are calculated without spin–orbit coupling, which would split Bi 6p and Sb 5p."], "caution": "The crystal's structure or ground state is in some doubt; see the notes after the results.", "structure": {"cell": {"a": 13.811, "b": 9.764, "c": 9.751, "beta": 134.88}, "sites": [["La", "4c", 0.0729, 0, 0.395], ["La", "4c", 0.0751, 0.3627, 0.2596], ["La", "4c", 0.1744, 0.6094, 0.7402], ["La", "4c", 0.1808, 0.7539, 0.1128], ["Bi", "2a", 0, 0.0605, 0], ["Bi", "4c", 0.2481, 0.4309, 0.1209], ["Sb", "2b", 0, 0.3029, 0.5], ["Sb", "4c", 0.1235, 0.6821, 0.3717]], "relaxed_in": "r²SCAN+rVV10", "starting_structure": "a calculated one from the Materials Project"}, "values": {"filled_shells": {"La 5d": {"electrons_per_atom": 2.2, "centre_eV": -2.05, "lower_mark_eV": null, "upper_mark_eV": -0.2}, "La 4f": {"electrons_per_atom": 0.1, "centre_eV": -1.67, "lower_mark_eV": -4.0, "upper_mark_eV": -0.1}, "Bi 6s": {"electrons_per_atom": 1.6, "centre_eV": -10.91, "lower_mark_eV": -11.1, "upper_mark_eV": -10.7}, "Bi 6p": {"electrons_per_atom": 3.6, "centre_eV": -2.46, "lower_mark_eV": -3.6, "upper_mark_eV": -1.6}, "Sb 5s": {"electrons_per_atom": 1.5, "centre_eV": -9.32, "lower_mark_eV": -9.5, "upper_mark_eV": -9.1}, "Sb 5p": {"electrons_per_atom": 3.6, "centre_eV": -2.6, "lower_mark_eV": -3.6, "upper_mark_eV": -1.7}}, "states_at_the_fermi_level_per_eV_per_atom": 1.03, "mean_states_per_eV_per_atom_in_ranges_from_the_fermi_level": {"−1.5 to 0 eV": 0.32, "−0.3 to 0 eV": 0.82, "0 to 0.3 eV": 0.91, "0 to 1.5 eV": 1.37}, "shares_at_the_fermi_level_percent": {"La 5d": 82, "La 4f": 6, "Bi 6p": 3, "Sb 5p": 3, "the rest": 6}, "states_at_the_fermi_level_per_eV_per_atom_of_its_element": {"La 5d": 1.49, "La 4f": 0.11, "Bi 6s": 0.008, "Bi 6p": 0.13, "Sb 5s": 0.009, "Sb 5p": 0.12}}, "ground_state": {"method": "r²SCAN+rVV10", "program": "our DFT code", "energy_above_hull_meV_per_atom": 13, "magnetic_order": "ferromagnetic", "kind_of_order_is_decided_in_this_method": false}, "notes_on_the_results": {"notes": ["Part of La 5d lies far down, among the s bands, which pull its lower mark down to −6.2 eV, so that isn't given as a value.", "Within 1.5 eV of the Fermi level the density of states, per eV and atom and averaged over about 0.1 eV, is highest (4.20) at the upper end of that range. Within 1.5 eV of the Fermi level it is lowest (0.002) at −0.95 eV.", "The remaining notes are on the crystal's structure and ground state.", "The magnetic order is undecided, since the lowest states are too close to rank with confidence. DFT often gives a metal weak moments that the real one lacks, so this one's may not be real."]}, "run_times": {"this_property": ["Our DFT code, r²SCAN+rVV10 single point with density of states (14 atoms, 5×5×5 k-mesh, 10×10×10 k-mesh for the density of states, spin-polarised): 8.9 min on 16 vCPUs (AMD EPYC)."]}}